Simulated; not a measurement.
{"formula": "NiPt2Zn", "space_group": "Pmmm", "property": "relaxed structure and formation energy", "method": {"name": "r²SCAN", "program": "our DFT code", "known_error": "On magnetic metals in our tests, it missed measured formation enthalpies by 0.08 eV per atom and volumes by 2% on average. Its competing phases and elements may have used any of our builds. Put on one zero, their energies agreed within 0.13 meV per atom in nine of ten, but about one magnetic run in fifty ended in another state."}, "notes": ["A learned potential took the relaxation's first steps, and DFT finished it. No distortion of lower symmetry was looked for, except any that an order of spins or orbitals brings, so the crystal may be unstable against one.", "The values with spin–orbit coupling rest on a further run, with no atom moved and the spins started along c. All the others leave it out. In our tests on six compounds, our DFT code and VASP differed by 0.01 eV per atom on average in the coupling's effect on the formation energy.", "The hull is built from a list of measured and predicted phases of these elements, in the same method. Most of those were relaxed by a learned potential and then loosely by DFT, which in a few left the potential's cell as it was.", "In our tests the cohesive energies of 22 transition metals missed by 0.4 eV per atom on average, and a compound carries its elements' errors in proportion.", "The states at the Fermi level are averaged over about 0.1 eV.", "The formation energy is relative to ferromagnetic fcc Ni, fcc Pt and hcp Zn.", "r²SCAN can give a metal moments that are too large, or that the real one lacks, and can choose the wrong order."], "caution": "Some of these results are doubtful; see the notes after them.", "structure": {"cell": {"a": 2.793, "b": 3.543, "c": 5.531}, "sites": [["Ni", "1a", 0, 0, 0], ["Pt", "2t", 0.5, 0.5, 0.2458], ["Zn", "1c", 0, 0, 0.5]], "relaxed_in": "r²SCAN", "before_relaxation": {"source": "a calculated one from the Alexandria database", "space_group": "Pmmm", "cell": {"a": 2.797, "b": 3.6, "c": 5.597}, "sites": [["Ni", "1a", 0, 0, 0], ["Pt", "2t", 0.5, 0.5, 0.2448], ["Zn", "1c", 0, 0, 0.5]]}}, "values": {"formation_energy_eV_per_atom": -0.36, "energy_above_hull_meV_per_atom": 22, "cohesive_energy_eV_per_atom": 4.73, "band_gap_eV": 0.0, "states_at_fermi_level_per_eV_per_atom": 0.41, "unenhanced_sommerfeld_coefficient_mJ_per_K2_per_mol_of_atoms": 0.97, "density_g_per_cm3": 15.6, "volume_Å3_per_atom": 13.68, "magnetic_order": "antiferromagnetic", "kind_of_order_is_decided_in_this_method": false, "net_moment_μB_per_formula_unit": 0.0, "formation_energy_with_spin_orbit_eV_per_atom": -0.34, "band_gap_with_spin_orbit_eV": 0.0, "states_at_fermi_level_with_spin_orbit_per_eV_per_atom": 0.44, "dimensions_of_bonding": 3, "is_polar": false, "nearest_neighbours_Å": {"Ni–Pt": 2.63, "Pt–Zn": 2.66}, "neighbours": {"Ni": "8 Pt at 2.63 Å, 2 Zn at 2.77 Å and 2 Ni at 2.79 Å [cuboctahedron]", "Pt": "4 Ni at 2.63 Å, 4 Zn at 2.66 Å and 4 Pt (1 at 2.72, 2 at 2.79 and 1 at 2.81 Å) [cuboctahedron]", "Zn": "8 Pt at 2.66 Å, 2 Ni at 2.77 Å and 2 Zn at 2.79 Å [cuboctahedron]"}, "lowest_mixture_of_other_formulas": [{"formula": "NiPt", "space_group": "P4/mmm", "share_of_atoms": 0.5, "formation_energy_eV_per_atom": -0.132, "structure_is_from": "the Materials Project"}, {"formula": "PtZn", "space_group": "P4/mmm", "share_of_atoms": 0.5, "formation_energy_eV_per_atom": -0.632, "structure_is_from": "the Materials Project"}], "energy_above_that_mixture_meV_per_atom": 22}, "notes_on_the_results": {"notes": ["Another structure of this formula, one from Alexandria in space group Cmmm, lies 16 meV per atom below the crystal. That structure has a formation energy of −0.376 eV per atom and 13.6 Å³ per atom, and is listed with 4 atoms in its primitive cell. On its own mesh of k-points, that structure's gap is zero in r²SCAN.", "The magnetic order is undecided, since the lowest states are too close to rank with confidence."]}, "run_times": {"relaxation_and_ground_state": ["The learned potential PET-OMat, first guess at the structure, which DFT may not use (4 atoms): 14 s on 4 vCPUs (AMD EPYC).", "Our DFT code, r²SCAN single point, 14 runs: from 10 s (4 atoms, 180 k-points, spin-polarised) to 28 s (8 atoms, 336 k-points, spin-polarised, light settings) on 4 vCPUs (Intel Xeon), summing to 4.7 min.", "Our DFT code, r²SCAN single point, 4 runs (spin-polarised): from 19 s (8 atoms, 840 k-points) to 45 s (16 atoms, 192 k-points, light settings) on 16 vCPUs (Intel Xeon), summing to 2.1 min.", "Our DFT code, r²SCAN relaxation, 5 runs (spin-polarised): from 13 s (4 atoms, 700 k-points, 6 steps) to 53 s (4 atoms, 3,780 k-points, 5 steps) on 16 vCPUs (Intel Xeon), summing to 2.8 min.", "Our DFT code, r²SCAN single point with band energies (8 atoms, 1,920 k-points, bands at 332 k-points, spin-polarised): 81 s on 16 vCPUs (Intel Xeon).", "Our DFT code, r²SCAN single point with density of states (8 atoms, 216 k-points, 1,728-point k-mesh for the density of states, spin-polarised): 16 s on 16 vCPUs (Intel Xeon).", "Our DFT code, r²SCAN+SOC single point with density of states (8 atoms, 216 k-points, 1,728-point k-mesh for the density of states): 47 s on 16 vCPUs (Intel Xeon).", "Together these used 2.3 vCPU-hours."]}}